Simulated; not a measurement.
{"material": "amorphous Al₅₃Ba₂₂Hf₁₃Sr₁₂ oxide", "nominal_atomic_percent": {"Al": 22.13, "Ba": 9.19, "Hf": 5.43, "O": 58.25, "Sr": 5.01}, "how_its_cells_were_made": "The learned potential PET-MAD-S 1.6 cooled 6 melts of about 99 atoms (starting temperature 3700 to 4200 K) at 82 to 92 K/ps, with its pressure corrected to DFT's, to 45% of their starting temperature, and then to 300 K in a few ps. VASP, in r²SCAN+rVV10 without spin, then relaxed each glass's atoms and volume at 0 K. Springs kept the hot anions from pairing. So fast a quench leaves more disorder than a real glass has, and the composition may really crystallise or unmix.", "cell": "Number 4 of 6. One cell's values scatter about the glass's.", "atoms_in_the_cell": {"Al": 22, "Ba": 9, "Hf": 6, "O": 59, "Sr": 5}, "structure": {"method": "A learned potential's quench, last relaxed in r²SCAN+rVV10 by our DFT code.", "cubic_cell_side_angstrom": 11.316, "positions_angstrom": {"Al": [[2.56, 6.78, 4.95], [2.85, 0.63, 0.79], [3.86, 2.29, 2.75], [1.22, 10.11, 5.11], [6.98, 7.0, 0.49], [6.15, 4.02, 10.13], [10.33, 10.64, 9.63], [1.09, 1.35, 6.42], [6.97, 10.96, 6.92], [3.0, 3.4, 11.21], [11.23, 7.79, 4.98], [2.25, 4.92, 2.44], [6.72, 7.9, 7.42], [9.71, 9.22, 7.03], [8.72, 8.3, 9.8], [4.51, 6.85, 2.49], [1.53, 0.72, 3.39], [10.0, 1.94, 8.11], [4.75, 4.66, 4.15], [9.93, 0.2, 5.26], [10.95, 5.91, 6.73], [7.71, 1.51, 9.18]], "Ba": [[7.67, 3.75, 5.71], [2.12, 8.63, 1.32], [11.13, 2.48, 0.17], [4.13, 2.05, 6.37], [7.66, 7.62, 4.07], [4.0, 6.32, 10.42], [6.04, 10.46, 1.11], [7.24, 3.57, 1.8], [10.13, 9.58, 1.8]], "Hf": [[4.93, 5.66, 7.27], [1.52, 3.83, 8.24], [10.12, 5.92, 2.05], [2.21, 0.12, 9.44], [7.46, 0.3, 3.94], [0.22, 6.23, 10.52]], "O": [[1.78, 7.45, 10.19], [0.53, 4.81, 2.55], [1.73, 10.29, 3.45], [9.4, 0.84, 9.45], [9.8, 4.67, 6.59], [5.69, 5.82, 3.27], [3.59, 7.76, 3.68], [10.97, 3.11, 8.96], [3.4, 4.52, 8.12], [9.36, 9.67, 10.68], [0.5, 11.18, 10.36], [2.89, 3.41, 1.69], [2.14, 11.26, 6.04], [10.2, 4.89, 0.23], [0.03, 7.25, 0.91], [3.5, 6.84, 6.42], [4.25, 0.93, 1.75], [6.31, 9.93, 3.54], [7.32, 1.01, 2.15], [8.64, 10.59, 6.45], [5.43, 7.64, 1.21], [5.39, 7.35, 8.47], [6.05, 9.44, 6.86], [5.19, 3.13, 3.42], [6.69, 6.58, 6.3], [3.03, 5.15, 4.04], [8.37, 7.06, 1.59], [1.34, 0.85, 1.66], [7.24, 2.66, 10.41], [1.28, 3.14, 6.34], [10.82, 9.65, 8.3], [8.36, 2.51, 7.88], [10.85, 9.8, 5.52], [10.26, 7.55, 6.46], [2.81, 1.76, 4.0], [10.4, 7.54, 3.48], [8.83, 1.62, 4.82], [0.21, 1.01, 4.54], [1.7, 4.38, 10.48], [9.85, 6.95, 9.71], [5.11, 4.33, 5.79], [6.25, 4.55, 8.47], [3.06, 10.04, 8.4], [9.08, 4.7, 3.25], [0.76, 6.14, 5.33], [1.99, 1.63, 8.13], [6.2, 0.61, 5.65], [4.61, 3.81, 10.85], [8.28, 8.48, 8.06], [9.12, 10.57, 3.8], [1.61, 8.39, 5.31], [10.74, 0.99, 6.88], [6.81, 5.38, 11.1], [7.14, 8.22, 10.56], [6.64, 0.27, 8.57], [0.58, 5.69, 8.21], [3.31, 10.57, 11.11], [2.63, 1.75, 10.76], [3.13, 6.16, 1.55]], "Sr": [[10.95, 3.59, 4.54], [4.37, 9.68, 5.04], [8.84, 4.79, 9.04], [1.66, 8.16, 7.91], [5.19, 9.62, 9.27]]}}, "density": {"method": "The volume that VASP's r²SCAN+rVV10 gave after the learned potential's quench.", "known_error": "It was 4% from the measured density (root mean square) in 45 oxide glasses and dense films.", "g_per_cm3": 4.91}, "thermal_conductivity": {"method": "Calculated by the harmonic theory of Allen and Feldman, in r²SCAN+rVV10 without spin, by our plane-wave PAW DFT code. That relaxed the cell's atoms again at its volume, to 0.003 eV/Å, and found its force constants by perturbation theory, at 500 eV and Γ. They were interpolated to 4×4×4 wavevectors, with the long-ranged forces of the Born charges. A mode's diffusivity sums its couplings to the others by the heat flux, and we gave that sum's delta function a Gaussian's standard deviation of 1.1 meV, which is four spacings of the lower half of the modes. The modes have Bose–Einstein statistics, and the structure is frozen at every temperature. Anharmonicity, the long free paths of sound waves, any electrons' heat and a film's interfaces are left out.", "known_error": "It usually reads low, and it failed its check on films. For about 55 bulk oxide glasses at room temperature, it gave a median 0.8 of the measured value, and 0.65 to 1.1 for eight in ten. About a quarter of those were measured as diffusivities, which we multiplied by our own heat capacities. For 19 oxide and nitride films the median was 0.8 too, but that range was 0.5 to 1.6, and it predicted the changes between one laboratory's films no better than assuming none. In–Zn and In–Ga–Zn oxides read 0.45 to 0.75, and no oxide of Hf or Zr could be checked. Other temperatures are nearly unchecked, and the cold values can be much lower still, as Si₃N₄'s was at 100 K.", "cautions": ["Some of these results are doubtful; see the notes after them."], "at_300_k_w_per_m_k": 0.706, "along_x_y_and_z_at_300_k_w_per_m_k": [0.673, 0.739, 0.706], "by_temperature_w_per_m_k": {"100 K": 0.355, "150 K": 0.489, "200 K": 0.586, "250 K": 0.655, "300 K": 0.706, "400 K": 0.771, "500 K": 0.808, "600 K": 0.831}, "notes_on_the_results": {"cautions": ["In this cell, some interpolated modes away from Γ are imaginary, and are left out."]}}, "dielectric_response": {"method": "Perturbation theory in r²SCAN+rVV10 by our DFT code, on a shifted 2×2×2 mesh, with the ions' part from the harmonic modes at Γ. One soft mode can dominate that part in a cell.", "known_error": "These weren't themselves checked against measurements. In 356 oxide cells both constants were a median 2% above those of a method in VASP, whose static constant erred by about 25% against measured oxides. That one was 1.6 to 1.8 times too high for five of nine films with much La or Zr, and only 0.4 to 0.6 of the four highest measured constants, those of Nb₂O₅, SrTa₂O₆, LaLuO₃ and a bismuth borate.", "electronic_dielectric_constant": 3.17, "static_dielectric_constant": 14.3, "mean_born_charges_e": {"Al": 2.62, "Ba": 2.67, "Hf": 4.43, "O": -2.05, "Sr": 2.53}}, "run_times": ["r²SCAN+rVV10 relaxation, perturbation theory with a field and Allen–Feldman sums in our DFT code (101 atoms): 625 s on 16 vCPUs (AMD EPYC)."]}